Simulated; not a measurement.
{"formula": "Y6P2Se3S", "space_group": "C2/m", "property": "surface energy and work function", "of": {"face": "(1 1 -2)", "termination": "Y6P2Se3S, with Y6P2Se3S at 2.85 Å beneath it as cut"}, "method": {"name": "r²SCAN on a slab", "program": "dft", "known_error": "In our r²SCAN tests, work functions were 0.2 eV too low on average and up to 0.7 (37 faces of 16 crystals), and five elements' mean surface energies within 21% of measurement; compounds' are untested."}, "notes": ["The surface stress is rough: in our test on one face of a metal, it went from 0.8 to 1.9 N/m with the mesh and the thickness.", "The cut breaks 6.2 Y–Se (2.93 to 2.96 Å), 4.1 Y–P (2.75 to 2.77 Å) and 2.1 Y–S (2.78 Å) bonds per nm², for the two new faces together.", "The slab is bare and stoichiometric. A learned potential (PET-OMat) chose its cut and starting positions, from which r²SCAN relaxed it. A reconstruction may have been missed, and no other thickness was tried."], "values": {"surface_energy_J_per_m2": 0.72, "work_function_eV": 2.56, "tensile_surface_stress_averaged_over_directions_N_per_m": 1.4, "outer_atoms_move_out_from_slab_middle_A": {"Y": {"least": -0.25, "greatest": -0.11}, "Se": 0.15, "P": 0.1, "S": 0.04}}, "structure": {"cell": {"a": 17.652, "b": 4.007, "c": 8.115, "beta": 104.4}, "sites": [["Y", "4i", 0.1639, 0, 0.599], ["Y", "4i", 0.1724, 0, 0.0704], ["Y", "4i", 0.4935, 0, 0.2597], ["P", "4i", 0.3339, 0, 0.168], ["Se", "2a", 0, 0, 0], ["Se", "4i", 0.3348, 0, 0.6661], ["S", "2c", 0, 0, 0.5]], "relaxed_in": "r²SCAN", "starting_structure": "a calculated one from the Alexandria database", "slab": {"atoms": 48, "thickness_A": 11.4, "surface_cell": {"a": 9.05, "b": 11.41, "gamma": 70.8}}}, "ground_state": {"method": "r²SCAN", "program": "dft", "energy_above_hull_meV_per_atom": 3, "magnetic_order": "none"}, "run_times": {"this_property": ["The learned potential PET-OMat, first guess at the structure, which DFT may not use (12 atoms): 9 s on 4 vCPUs (AMD EPYC).", "The learned potential PET-OMat, screening and relaxations of candidate slabs, 3 runs (at most 112 atoms): from 25 s (1 face) to 2.7 min (16 faces) on 16 vCPUs (Intel Xeon), summing to 3.8 min.", "r²SCAN relaxation in a fixed cell, 4 runs (cell with vacuum): from 36 s (24 atoms, 45 k-points, 5 steps) to 70 s (48 atoms, 27 k-points, 5 steps) on 16 vCPUs, summing to 4.0 min.", "r²SCAN single point, 8 runs: from 43 s (24 atoms, 98 k-points, cell with vacuum) to 91 s (48 atoms, 56 k-points, cell with vacuum) on 16 vCPUs, summing to 8.5 min.", "Together these used 4.3 vCPU-hours.", "These runs were for 4 cuts of its faces together."]}}